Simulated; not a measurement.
{"formula": "ScPd2In", "space_group": "Fm-3m", "property": "surface energy and work function", "of": {"face": "(1 1 1)", "terminations": ["half a plane of Pd, with In at 0.94 Å beneath it as cut", "half a plane of Pd, with Sc at 0.94 Å beneath it as cut"]}, "method": {"name": "r²SCAN on a slab", "program": "dft", "known_error": "In our r²SCAN tests, work functions were 0.2 eV too low on average and up to 0.7 (37 faces of 16 crystals), and five elements' mean surface energies within 21% of measurement; compounds' are untested."}, "notes": ["The surface stress is rough: in our test on one face of a metal, it went from 0.8 to 1.9 N/m with the mesh and the thickness.", "The cut leaves half of one plane on each side, and a face that ends in a whole plane can have very different values.", "The cut breaks 16.2 Pd–In (2.83 Å), 16.2 Pd–Pd (3.27 Å), 16.2 Sc–In (3.27 Å) and 16.2 Sc–Pd (2.83 Å) bonds per nm², for the two new faces together.", "The slab's two sides differ, so its energy and stress are their means, and any pair of numbers is in the order of the terminations.", "The slab is bare and stoichiometric. A learned potential (PET-OMat) chose its cut and starting positions, from which r²SCAN relaxed it, with its middle held. A reconstruction may have been missed, and no other thickness was tried."], "structure": {"cell": {"a": 6.531}, "sites": [["Sc", "4a", 0, 0, 0], ["Pd", "8c", 0.25, 0.25, 0.25], ["In", "4b", 0.5, 0.5, 0.5]], "relaxed_in": "r²SCAN", "starting_structure": "a calculated one from the Materials Project", "slab": {"atoms": 32, "thickness_A": 15.1, "surface_cell": {"a": 4.62, "b": 8.0, "gamma": 90.0}}}, "values": {"mean_surface_energy_J_per_m2": 1.48, "work_function_eV": [4.24, 3.61], "mean_tensile_surface_stress_averaged_over_directions_N_per_m": 1.5, "outer_atoms_move_out_from_slab_middle_A": [{"Pd": -0.42}, {"Pd": -0.3}]}, "ground_state": {"method": "r²SCAN", "program": "dft", "energy_above_hull_meV_per_atom": 0, "magnetic_order": "none"}, "notes_on_the_results": {"notes": ["Another cut of this face gives 1.46 J/m², as the mean of its two sides.", "Another cut of this face gives 1.57 J/m²."]}, "run_times": {"this_property": ["The learned potential PET-OMat, first guess at the structure, which DFT may not use (4 atoms): 10 s on 4 vCPUs (AMD EPYC).", "The learned potential PET-OMat, screening and relaxations of candidate slabs, 3 runs (at most 112 atoms): from 20 s (1 face) to 63 s (8 faces) on 16 vCPUs (AMD EPYC), summing to 1.9 min.", "r²SCAN relaxation in a fixed cell, 6 runs (cell with vacuum): from 18 s (16 atoms, 64 k-points, 5 steps) to 1.7 min (32 atoms, 40 k-points, 5 steps) on 16 vCPUs (AMD EPYC), summing to 4.8 min.", "r²SCAN single point, 6 runs: from 19 s (20 atoms, 144 k-points, cell with vacuum) to 73 s (32 atoms, 84 k-points, cell with vacuum) on 16 vCPUs (AMD EPYC), summing to 4.7 min.", "r²SCAN single point, 5 runs: from 27 s (4 atoms, 2,592 k-points) to 66 s (4 atoms, 3,132 k-points) on 4 vCPUs (AMD EPYC), summing to 3.5 min.", "Together these used 3.3 vCPU-hours.", "These runs were for 6 cuts of its faces together."]}}